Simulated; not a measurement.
{"material": "amorphous SiO₂/largely crystalline HfO₂ with an oxide layer of 75% Al and 25% Sr", "family": "dipole layers between amorphous silica and largely crystalline hafnia", "design": {"dopant": "Al", "codopant": "Sr", "share": 25}, "added_cations_1e14_per_cm2": {"Al": 5.44, "Sr": 1.81}, "method": "Learned potentials made this structure. NEP89 quenched the two films, and PET-MAD relaxed them, and then, with every mass set to 25 u, melted the middle of the stack at 5000 K, held it at 3200 K for 4.5 ps, cooled it to 1400 K in 9 ps and then to 100 K, and relaxed it. r²SCAN at 500 eV (PAW, Γ point, dipole correction) then relaxed it for up to 12 steps, towards 0.12 eV/Å. Atoms tagged 0 stayed where the potentials put them, and those tagged 2 moved as one body. The undoped stacks' and crystalline oxides' values were calculated beforehand in the DFT code, with the same PAW files. A threshold shift is the vacuum step of a blank, which is the same stack with a layer of HfO₂, less this stack's.", "check_against_measurements": "This method missed its check: for six elements, differences between mean shifts were 0.32 V off, where 0.25 was allowed and predicting no change gives 0.44. That supports a large change's direction, and not its size. The other quantities are unchecked. Measured with Al alone, in other stacks: +40 mV for each 10¹⁴/cm² (Suarez-Segovia et al., IEEE Electron Device Letters), and +0.12 V for 0.56 nm of its oxide (Zheng et al., IEEE Transactions on Electron Devices, 2022). Measured with Sr alone, in other stacks: the most negative of five caps of unknown dose (Kirsch et al., Applied Physics Letters, 2008), whose shifts were 0.25 to 0.6 V in size (Sivasubramani et al., VLSI Symposium 2007).", "limits": "There is no silicon channel, gate metal or fixed charge, and the layer was put at the interface by hand. The potentials have no explicit long-range electrostatics. PET-MAD's energies favour large dipoles more than r²SCAN's do, so it probably exaggerates differences between layers. The slab's free faces can set its gap. The melt's height is fixed by an assumed volume for each oxide, which the added thickness mostly repeats.", "note": "This is one small glass. Its step scatters from glass to glass by 0.6 to 1.2 V, depending on the layer, so only the mean of many is a prediction. A state's shares are as the DFT code divides it among the atoms, and another division would give other shares.", "zero_of_the_shifts": "The blank only adds HfO₂ to HfO₂, which should shift nothing, yet its vacuum step lies 0.26 ± 0.05 V from that of the stack with no layer, for an unknown cause. So the zero of these shifts is unsure by about that much, and those from the blank were mostly more negative than the measured ones. This layer's mean shift is negative from the blank and positive from the stack with no layer, so the calculation doesn't show which way it moves a threshold.", "threshold_shift_of_all_cells_V": {"mean": -0.218, "standard_error": 0.081, "cells": 128, "mean_from_the_stack_with_no_layer": 0.046}, "r2SCAN": {"vacuum_step_hafnia_less_silica_eV": -0.229, "slab_gap_eV": 3.031, "highest_filled_state_shares": {"O": 0.95, "Si": 0.0, "Hf": 0.04, "Sr": 0.0, "Al": 0.0}, "lowest_empty_state_shares": {"O": 0.47, "Si": 0.52, "Hf": 0.0, "Sr": 0.0, "Al": 0.0}, "threshold_shift_V": -1.067, "largest_force_left_eV_per_angstrom": 1.059, "dopants": {"Al": {"effective_coordination_number": 4.15, "oxygen_bond_angstrom": 1.811, "share_of_its_oxygens_on_Si": 0.48, "share_of_its_oxygens_on_Hf": 0.57}, "Sr": {"effective_coordination_number": 5.18, "oxygen_bond_angstrom": 2.563, "share_of_its_oxygens_on_Si": 0.73, "share_of_its_oxygens_on_Hf": 0.36}}, "Si_O_Si_bridges": 40, "oxygens_on_one_Si": 15, "O_O_bonds": 0}, "structure_from_the_learned_potentials": {"cell_angstrom": [10.5, 10.5, 29.0], "elements": "O O Si O O O O Si O O O Si O O O Si O Si Si O O O O O O O Si O Si Si O O O Si O O Si O Si O Si O O O O Si O O Si O Si O O O O Si O O Si O O Si Si O O Si Si O Si Si O O O O Hf O O O O O O O O O Hf Hf O Hf Hf O O Hf O Hf O O O Hf O Hf Hf O O O O O O Hf Hf O O O Hf Hf O O Hf O Hf O O Hf O O O Hf O O O O Hf Hf O Hf O O O Hf O O O O Hf Hf O O O O O O Sr O O O O Al Al Al Al Sr Al Al O", "tags": "1000100110000110010010110010011010101111100110011111001110000100111100112212111222122212111221121121212122212211121212112222122111122211211121211111111111111111111", "positions_angstrom": [[6.28, 9.144, 10.079], [10.329, 9.98, 5.661], [3.38, 1.358, 6.364], [6.757, 5.049, 8.558], [0.874, 9.294, 10.081], [6.169, 8.656, 5.861], [4.841, 9.188, 8.043], [1.093, 10.451, 15.757], [2.307, 2.506, 13.205], [3.032, 5.545, 5.436], [8.821, 7.913, 5.737], [7.364, 7.682, 6.404], [7.902, 3.769, 6.589], [8.182, 7.66, 10.748], [3.169, 2.222, 10.642], [0.332, 0.782, 6.48], [10.494, 8.426, 7.769], [4.131, 2.06, 9.381], [10.331, 9.633, 8.859], [9.469, 2.91, 8.585], [9.054, 3.951, 10.994], [4.723, 3.605, 9.185], [6.024, 5.057, 11.122], [5.329, 0.994, 9.623], [10.488, 4.592, 6.881], [1.016, 7.548, 5.47], [10.189, 3.509, 9.993], [3.54, 8.05, 6.098], [9.413, 3.357, 7.025], [6.032, 5.413, 12.766], [9.63, 3.874, 16.112], [0.295, 0.471, 8.083], [1.653, 6.764, 14.079], [10.304, 8.426, 6.139], [4.508, 5.939, 12.963], [1.853, 0.997, 6.044], [2.205, 9.413, 11.045], [7.118, 6.62, 12.863], [1.986, 1.882, 11.708], [1.556, 5.593, 11.996], [3.103, 2.259, 14.662], [9.912, 2.078, 6.157], [6.963, 6.157, 6.101], [6.471, 3.98, 13.41], [0.816, 4.545, 9.344], [3.625, 4.202, 6.202], [1.872, 6.428, 7.602], [7.599, 1.315, 14.436], [7.675, 8.541, 9.497], [3.54, 9.722, 10.155], [5.889, 4.497, 9.719], [1.933, 0.275, 11.926], [3.558, 1.579, 7.971], [3.666, 2.724, 5.513], [10.176, 4.989, 13.956], [4.982, 9.882, 9.486], [1.385, 7.924, 18.054], [4.324, 0.111, 5.897], [2.386, 6.914, 6.118], [5.187, 4.408, 6.57], [7.48, 7.823, 8.004], [8.303, 7.682, 12.403], [4.714, 9.126, 6.442], [2.556, 3.998, 7.426], [8.181, 9.087, 13.216], [9.532, 5.346, 15.476], [0.48, 6.116, 13.077], [0.994, 2.579, 17.941], [6.7, 4.818, 6.947], [1.29, 4.928, 7.837], [10.459, 6.472, 16.177], [8.781, 9.729, 9.304], [6.346, 5.745, 23.5], [1.096, 8.499, 21.739], [2.792, 3.463, 18.212], [1.088, 5.771, 21.548], [10.378, 0.348, 14.729], [0.58, 10.454, 17.366], [4.853, 10.229, 17.756], [4.6, 8.5, 21.727], [4.599, 0.525, 21.542], [6.347, 0.494, 23.495], [8.978, 8.959, 15.858], [2.844, 5.746, 23.494], [9.849, 9.618, 22.037], [8.094, 1.782, 23.132], [2.875, 4.582, 19.902], [8.095, 7.03, 23.129], [0.97, 0.908, 19.326], [4.6, 4.866, 17.829], [3.149, 3.554, 15.664], [4.596, 1.783, 23.126], [4.595, 3.249, 21.737], [4.549, 0.858, 19.382], [6.237, 4.646, 19.885], [9.846, 8.183, 23.564], [1.946, 9.031, 15.647], [7.968, 0.841, 19.462], [6.344, 8.186, 23.551], [4.579, 6.086, 19.488], [4.596, 7.035, 23.121], [4.496, 2.368, 17.953], [6.344, 2.936, 23.561], [6.279, 1.966, 19.679], [1.092, 3.246, 21.736], [9.843, 5.741, 23.5], [8.102, 8.495, 21.739], [9.728, 8.777, 18.021], [9.841, 4.365, 22.029], [9.843, 2.934, 23.557], [6.337, 7.173, 19.596], [9.968, 4.669, 19.727], [8.087, 6.108, 19.414], [2.843, 4.367, 22.029], [9.85, 7.208, 19.437], [2.849, 8.185, 23.55], [1.913, 6.962, 16.158], [9.849, 0.493, 23.508], [9.582, 3.379, 18.084], [2.8, 7.102, 20.06], [2.844, 2.935, 23.556], [2.849, 9.618, 22.025], [8.102, 0.52, 21.551], [4.597, 5.77, 21.544], [2.732, 1.9, 19.623], [1.094, 1.782, 23.128], [2.85, 0.494, 23.493], [5.938, 3.684, 15.989], [2.788, 9.921, 19.762], [6.259, 9.926, 19.937], [6.29, 3.422, 18.165], [6.346, 4.367, 22.031], [8.092, 3.242, 21.737], [1.093, 7.032, 23.128], [9.739, 1.909, 19.637], [8.01, 9.926, 18.094], [8.093, 5.77, 21.547], [1.106, 6.119, 19.432], [8.056, 7.448, 17.765], [10.008, 9.858, 19.771], [1.092, 0.524, 21.547], [1.802, 5.325, 17.698], [6.353, 9.618, 22.026], [6.213, 8.728, 18.178], [4.645, 1.745, 14.4], [7.953, 2.197, 17.836], [8.099, 6.054, 15.305], [0.595, 2.44, 11.029], [7.963, 4.731, 18.024], [3.719, 6.306, 15.71], [9.278, 2.864, 13.144], [4.311, 7.74, 18.19], [2.646, 8.183, 11.964], [6.254, 8.405, 16.124], [9.825, 7.143, 12.634], [2.884, 6.597, 12.686], [6.259, 2.582, 14.594], [7.809, 7.626, 15.978], [4.462, 4.762, 16.033], [4.419, 9.77, 15.421], [8.682, 10.208, 14.582], [2.866, 8.423, 18.907], [2.334, 1.039, 15.462]]}, "structure_after_r2SCAN": {"cell_angstrom": [10.5, 10.5, 29.0], "elements": "O O Si O O O O Si O O O Si O O O Si O Si Si O O O O O O O Si O Si Si O O O Si O O Si O Si O Si O O O O Si O O Si O Si O O O O Si O O Si O O Si Si O O Si Si O Si Si O O O O Hf O O O O O O O O O Hf Hf O Hf Hf O O Hf O Hf O O O Hf O Hf Hf O O O O O O Hf Hf O O O Hf Hf O O Hf O Hf O O Hf O O O Hf O O O O Hf Hf O Hf O O O Hf O O O O Hf Hf O O O O O O Sr O O O O Al Al Al Al Sr Al Al O", "tags": "1000100110000110010010110010011010101111100110011111001110000100111100112212111222122212111221121121212122212211121212112222122111122211211121211111111111111111111", "positions_angstrom": [[6.27, 9.295, 10.03], [10.329, 9.98, 5.661], [3.38, 1.358, 6.364], [6.757, 5.049, 8.558], [0.855, 9.29, 10.108], [6.169, 8.656, 5.861], [4.841, 9.188, 8.043], [0.341, 10.916, 15.398], [1.766, 2.767, 12.9], [3.032, 5.545, 5.436], [8.821, 7.913, 5.737], [7.364, 7.682, 6.404], [7.902, 3.769, 6.589], [7.877, 7.538, 10.553], [2.999, 2.339, 10.556], [0.332, 0.782, 6.48], [10.494, 8.426, 7.769], [4.051, 2.113, 9.39], [10.331, 9.633, 8.859], [9.469, 2.91, 8.585], [9.05, 4.083, 10.959], [4.723, 3.605, 9.185], [5.439, 5.47, 10.9], [5.179, 1.014, 9.739], [10.488, 4.592, 6.881], [1.016, 7.548, 5.47], [10.133, 3.548, 9.956], [3.54, 8.05, 6.098], [9.413, 3.357, 7.025], [5.648, 5.536, 12.577], [8.714, 4.196, 15.608], [0.295, 0.471, 8.083], [0.844, 7.354, 13.938], [10.304, 8.426, 6.139], [4.15, 5.753, 13.135], [1.853, 0.997, 6.044], [2.162, 9.421, 11.117], [6.608, 6.839, 12.61], [1.751, 1.933, 11.517], [1.28, 5.873, 12.12], [2.483, 2.625, 14.374], [9.912, 2.078, 6.157], [6.963, 6.157, 6.101], [6.218, 4.064, 12.98], [0.81, 4.563, 9.337], [3.625, 4.202, 6.202], [1.872, 6.428, 7.602], [6.938, 1.534, 14.093], [7.601, 8.607, 9.421], [3.48, 9.605, 10.164], [5.751, 4.652, 9.674], [1.916, 0.362, 11.89], [3.558, 1.579, 7.971], [3.666, 2.724, 5.513], [9.576, 5.392, 13.692], [4.899, 9.907, 9.498], [0.361, 8.435, 17.66], [4.324, 0.111, 5.897], [2.386, 6.914, 6.118], [5.187, 4.408, 6.57], [7.48, 7.823, 8.004], [7.822, 7.86, 12.166], [4.714, 9.126, 6.442], [2.556, 3.998, 7.426], [7.573, 9.319, 12.832], [8.778, 5.746, 15.121], [-0.0, 6.469, 12.883], [0.08, 3.106, 17.432], [6.7, 4.818, 6.947], [1.29, 4.928, 7.837], [9.644, 6.821, 15.964], [8.783, 9.723, 9.305], [5.373, 6.24, 22.946], [0.123, 8.994, 21.186], [1.911, 3.931, 17.631], [0.115, 6.266, 20.994], [9.673, 0.736, 14.284], [-0.309, 10.956, 16.931], [3.895, 10.661, 17.185], [3.627, 8.996, 21.174], [3.626, 1.021, 20.989], [5.374, 0.99, 22.942], [8.219, 9.312, 15.441], [1.871, 6.241, 22.94], [8.876, 10.114, 21.483], [7.122, 2.277, 22.578], [1.986, 5.03, 19.352], [7.122, 7.526, 22.576], [0.049, 1.427, 18.832], [3.781, 5.367, 17.175], [2.418, 4.018, 15.201], [3.623, 2.278, 22.572], [3.622, 3.744, 21.183], [3.623, 1.321, 18.823], [5.27, 5.149, 19.33], [8.873, 8.678, 23.01], [1.174, 9.519, 15.346], [7.03, 1.287, 18.908], [5.371, 8.681, 22.998], [3.56, 6.531, 18.891], [3.623, 7.531, 22.567], [3.603, 2.827, 17.4], [5.371, 3.431, 23.007], [5.348, 2.435, 19.149], [0.119, 3.742, 21.183], [8.87, 6.237, 22.946], [7.129, 8.991, 21.185], [8.785, 9.224, 17.568], [8.868, 4.86, 21.476], [8.87, 3.429, 23.003], [5.28, 7.662, 18.976], [9.048, 5.153, 19.201], [7.065, 6.586, 18.89], [1.87, 4.862, 21.476], [8.85, 7.684, 18.996], [1.876, 8.68, 22.997], [1.115, 7.463, 15.896], [8.876, 0.988, 22.955], [8.645, 3.826, 17.622], [1.854, 7.595, 19.546], [1.871, 3.43, 23.003], [1.876, 10.113, 21.472], [7.129, 1.015, 20.998], [3.624, 6.266, 20.99], [1.825, 2.387, 19.062], [0.121, 2.277, 22.575], [1.878, 0.989, 22.94], [5.207, 4.088, 15.453], [1.842, 10.416, 19.238], [5.292, 10.39, 19.368], [5.378, 3.883, 17.641], [5.373, 4.862, 21.477], [7.12, 3.737, 21.183], [0.12, 7.528, 22.574], [8.792, 2.397, 19.126], [7.03, 10.382, 17.521], [7.12, 6.265, 20.994], [0.116, 6.622, 18.94], [7.112, 7.908, 17.284], [8.993, 10.375, 19.255], [0.119, 1.019, 20.994], [1.056, 5.859, 17.247], [5.38, 10.113, 21.472], [5.253, 9.209, 17.597], [4.004, 2.057, 14.116], [7.027, 2.641, 17.303], [7.351, 6.453, 14.923], [0.402, 2.278, 10.715], [7.057, 5.19, 17.52], [2.905, 6.765, 15.005], [8.868, 3.117, 13.178], [3.175, 8.158, 17.477], [2.625, 8.37, 12.25], [5.407, 8.801, 15.548], [9.38, 7.513, 12.392], [2.544, 6.772, 13.118], [5.668, 2.829, 14.234], [6.975, 8.034, 15.506], [3.778, 5.228, 15.346], [3.549, 10.05, 14.729], [7.985, 10.518, 14.151], [1.898, 8.922, 18.403], [1.59, 1.505, 15.174]]}, "run_times": ["melt and quench of 2 cells with the learned potential PET-MAD, 64 runs (163 atoms): 3,071 to 5,896 s each on 4 vCPUs (AMD EPYC, Intel Xeon).", "r²SCAN relaxation, 128 runs (163 atoms): 116 to 960 s each on 16 vCPUs (AMD EPYC, Intel Xeon).", "HSE06 single point, 4 runs (163 atoms): 497 to 855 s each on 16 vCPUs (AMD EPYC, Intel Xeon)."]}